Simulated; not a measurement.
{"formula": "WMo2S6", "space_group": "P-6m2", "property": "lattice thermal conductivity", "of": {"temperature_K": 300}, "method": {"name": "harmonic phonons by finite displacements in r²SCAN+rVV10", "program": "Our DFT code for the forces and phonopy 4.13 for the interpolation, with our own scripts for the force constants and sums", "known_error": "In our tests of r²SCAN, 11 of 136 crystals with a measured structure had an imaginary mode, and in 7 crystals whose lowest mode was at 20i to 73i cm⁻¹, VASP's lay within 9 cm⁻¹ of it."}, "notes": ["The values leave out spin–orbit coupling."], "caution": "Some of these results are doubtful; see the notes after them.", "values": {"conductivity_W_per_m_K": null}, "structure": {"cell": {"a": 3.171, "c": 19.269}, "sites": [["W", "1a", 0, 0, 0], ["Mo", "2h", "1/3", "2/3", 0.3234], ["S", "2g", 0, 0, 0.2427], ["S", "2g", 0, 0, 0.4042], ["S", "2h", "1/3", "2/3", 0.0811]], "relaxed_in": "r²SCAN+rVV10", "starting_structure": "a calculated one from the Alexandria database"}, "ground_state": {"method": "r²SCAN+rVV10", "program": "our DFT code", "energy_above_hull_meV_per_atom": 8, "magnetic_order": "none"}, "notes_on_the_results": {"notes": ["No conductivity was calculated, since the Boltzmann equation needs every phonon to be real.", "There are imaginary modes at 1 of the 8 wavevectors that were calculated. The lowest calculated mode is 12i cm⁻¹ at A. It has 44% of its kinetic energy on Mo, 36% on S and 20% on W, and moves the atoms mostly perpendicular to c. So the crystal would probably distort at 0 K, unless zero-point motion prevents it. Heat can make such a structure stable, which harmonic phonons can't show.", "The remaining notes are on the crystal's structure and ground state.", "At its size, the gap in r²SCAN+rVV10 is typically 20 to 40% too narrow, by our tests, and can be under half the real one."]}, "run_times": {"this_property": ["Our DFT code, r²SCAN+rVV10 single point (9 atoms, 216 k-points): 10 s on 4 vCPUs (AMD EPYC).", "Our DFT code, r²SCAN+rVV10 single point, 56 runs: from 9 s (9 atoms, 216 k-points) to 70 s (54 atoms, 36 k-points) on 16 vCPUs (AMD EPYC), summing to 25 min.", "Our DFT code, r²SCAN DFPT permittivity and Born charges with their ground state (9 atoms, 162 k-points, further k-points of its own for the field's response): 18 s on 16 vCPUs (AMD EPYC).", "phonopy, phonon spectrum and thermal properties from given force constants (9 atoms): 2 s on 4 vCPUs (AMD EPYC).", "phonopy, phonon density of states from given force constants (9 atoms): 2 s on 4 vCPUs (AMD EPYC).", "Together these used 6.9 vCPU-hours."]}}